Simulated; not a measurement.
{"formula": "K2Mg3SiP4", "space_group": "C222", "property": "refractive index and optical absorption", "method": {"name": "r²SCAN by independent particles, moved to HSE06's gap, without excitons, local fields, phonons or spin–orbit coupling", "program": "dft", "known_error": "In our tests on 54 crystals with direct gaps over 1.2 eV, it missed the refractive index measured below the gap by 3% on average, while Abbe numbers were about a quarter too high, and absorption near the edge was often only half the measured."}, "notes": ["The onsets share the error of HSE06's gap. In our tests on 150 semiconductors to which it gave 1 to 4 eV, HSE06 missed the measured gap by 0.3 eV on average, and was up to about 1 eV too narrow in ionic ones.", "Coordinates of k are in the reciprocal axes of the conventional cell.", "The remaining notes are on the crystal's structure and ground state.", "The gap in r²SCAN is typically 20 to 30% too narrow, by our tests."], "values": {"refractive_index_at_long_wavelengths": 2.46, "electronic_permittivity": 6.04, "refractive_index_at_589_nm": 2.68, "refractive_index_at_589_nm_by_polarisation": {"along a": 2.73, "along b": 2.56, "along c": 2.73}, "birefringence_at_long_wavelengths": 0.135, "birefringence_at_589_nm": 0.175, "abbe_number": null, "onset_of_direct_absorption_at_1_per_μm_eV": 2.66, "onset_above_band_gap_eV": 0.7, "onset_of_direct_absorption_at_10_per_μm_eV": 2.87, "direct_absorption_at_589_nm_per_μm": 0, "efficiency_of_an_ideal_solar_cell_0.5_μm_thick_by_direct_absorption_percent": 7.1}, "structure": {"cell": {"a": 5.907, "b": 13.879, "c": 5.921}, "sites": [["K", "4k", 0.25, 0.25, 0.2652], ["Mg", "2a", 0, 0, 0], ["Mg", "2b", 0, 0.5, 0], ["Mg", "2c", 0.5, 0, 0.5], ["Si", "2d", 0, 0, 0.5], ["P", "8l", 0.2239, 0.0987, 0.7244]], "relaxed_in": "r²SCAN", "starting_structure": "a calculated one, made by putting other elements into a structure from the Materials Project or the Crystallography Open Database and relaxing it with the learned potential PET-OMat"}, "ground_state": {"method": "r²SCAN", "program": "dft", "energy_above_hull_meV_per_atom": 29, "magnetic_order": "none"}, "notes_on_the_results": {"notes": ["Every transition is moved up by 0.40 eV, which makes the least direct gap 2.45 eV, as in HSE06. The band gap in HSE06 is 1.96 eV, and without phonons nothing is absorbed between the two.", "The transition across r²SCAN's least direct gap, at a point near k = (0.52, 0, 0.5), is weak: its Kane energy 2|p|²/m is 0.01 eV, as a mean over polarisations (0.00 along a, 0.04 along b and 0.00 along c). The first transition at that point whose mean Kane energy is 1 eV or more lies 1.37 eV higher.", "The polarisations' onsets lie close together: their spread, from where one reaches 1 per μm to where all do, is 0.05 eV.", "Up to 9 eV, the mean ε₂, smoothed by 0.1 eV, has peaks of 2.2 at 3.0 eV and 13 at 5.5 eV.", "The mean index rises by 0.2579 from 656 to 486 nm, for an Abbe number of 6.5, which doesn't count, since the crystal absorbs at or near those wavelengths.", "Sunlight (AM1.5G) offers 15.5 mA/cm² above the band gap of 1.96 eV, of which a film 500 nm thick on a mirror, with no reflection at its front, absorbs 4.7 by direct transitions. With only the radiative loss of a perfect absorber with that gap, a film's efficiency would be 7.1%. With so indirect a gap a real film also absorbs with a phonon's help, as silicon does, and could be far more efficient."]}, "run_times": {"this_property": ["HSE06 single point with band energies (10 atoms, 36 k-points, bands at 5 k-points): 9 s on 16 vCPUs (AMD EPYC 9R45).", "r²SCAN single point with independent-particle optics (10 atoms, 72 k-points, 81 bands, k·p interpolation between the k-points): 1.7 min on 4 vCPUs (Intel Xeon).", "r²SCAN single point with independent-particle optics (10 atoms, 72 k-points, 1 k-point for the optics, 18 empty bands): 31 s on 4 vCPUs (Intel Xeon).", "Together these used 11 vCPU-minutes."]}}